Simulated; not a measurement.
{"formula": "Co2V2O5(SeO3)2", "space_group": "P2_1/m", "property": "altermagnetism and spin splitting", "method": {"name": "r²SCAN+U (U = 2.3 eV on Co and 1 eV on V)", "program": "dft", "known_error": "Its classing of a given order agreed with a second analysis for all 137 antiferromagnets in our tests, so it is as sure as the calculated order and structure."}, "notes": ["The remaining notes are on the crystal's structure and ground state.", "In our tests on oxides, the gap in r²SCAN with a U missed measured ones by 0.5 eV on average, and was about as often too wide as too narrow.", "r²SCAN+U can choose the wrong magnetic order, or give one to a crystal that really has none."], "structure": {"cell": {"a": 4.795, "b": 8.866, "c": 10.635, "beta": 101.12}, "sites": [["Co", "4f", 0.042, 0.07, 0.3663], ["V", "4f", 0.4642, 0.5617, 0.1495], ["Se", "2e", 0.6112, 0.25, 0.5499], ["Se", "2e", 0.8607, 0.25, 0.1016], ["O", "2e", 0.3121, 0.25, 0.4328], ["O", "2e", 0.682, 0.25, 0.8511], ["O", "2e", 0.8296, 0.25, 0.2553], ["O", "4f", 0.2121, 0.5973, 0.496], ["O", "4f", 0.2335, 0.041, 0.2082], ["O", "4f", 0.2495, 0.0764, 0.7395], ["O", "4f", 0.3741, 0.6002, 0.9525]], "relaxed_in": "r²SCAN+U (U = 2.3 eV on Co and 1 eV on V)", "starting_structure": "a measured one from the Crystallography Open Database"}, "values": {"is_altermagnet": false, "largest_spin_moment_within_a_sphere_μB": 2.62, "best_other_order_less_best_altermagnet_meV_per_magnetic_atom": -1.0}, "ground_state": {"method": "r²SCAN+U", "program": "dft", "energy_above_hull_meV_per_atom": 0, "magnetic_order": "antiferromagnetic"}, "notes_on_the_results": {"notes": ["In the calculated order, spins are parallel out to 3.19 Å, and opposed in all of the Co–Co pairs at 4.80 Å and in all at 4.91 Å. The real crystal's pattern can be another.", "It isn't an altermagnet, since a translation takes one spin's atoms to the other's, which makes the two spins' bands the same at every k-point. Of the orders that were searched, the best altermagnet lies 1 meV per Co higher. That compares the best order of each sort on the structure and k-points of the search's rougher runs, and so leaves out what each gains by relaxing."]}}